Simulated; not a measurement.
{"formula": "Ag2Zn7Ga2", "space_group": "C2/m", "property": "Bader charges", "method": {"name": "r²SCAN, with Bader's analysis of the density", "program": "our DFT code", "known_error": "In our tests on over 100 crystals, our DFT code's and VASP's mean charges of an element differed by 0.01 e in the median, and by about 0.3 e at most, in perchlorates, where our DFT code's match a calculation with all the electrons."}, "notes": ["A Bader charge is not an oxidation state: in a salt it's usually smaller, and in an alloy it also counts how the atoms share the space.", "Our own script averages the atoms' charges, and gives any maximum of the density on a bond between two like atoms of a non-metal or metalloid to those atoms.", "Electrons between the atoms, as in an electride, count as an atom's unless the density has a maximum there."], "values": {"mean_charges_e": {"Ag": -0.36, "Zn": 0.12, "Ga": -0.08}, "mean_basin_volumes_Å3": {"Ag": 18.1, "Zn": 15.1, "Ga": 16.8}}, "structure": {"cell": {"a": 6.942, "b": 8.252, "c": 6.418, "beta": 107.6}, "sites": [["Ag", "4i", 0.3964, 0, 0.176], ["Zn", "2a", 0, 0, 0], ["Zn", "4i", 0.214, 0, 0.5199], ["Zn", "8j", 0.1717, 0.2715, 0.163], ["Ga", "4h", 0, 0.2615, 0.5]], "relaxed_in": "r²SCAN", "starting_structure": "a calculated one from the Alexandria database"}, "ground_state": {"method": "r²SCAN", "program": "our DFT code", "energy_above_hull_meV_per_atom": 79, "magnetic_order": "none"}, "run_times": {"this_property": ["Our DFT code, r²SCAN single point with Bader charges (11 atoms, 480 k-points): 20 s on 16 vCPUs (AMD EPYC)."]}}